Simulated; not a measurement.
{"formula": "BaY2Si2O7F2", "space_group": "P-1", "property": "large polarons", "method": {"name": "r²SCAN, by Fröhlich's model and Feynman's solution of it, from the band masses, the Born charges and the vibrations at Γ", "program": "dft", "known_error": "In our tests on six simple semiconductors and halides, the electrons' coupling lay within 20% of the value that follows from measurements in five (listed by Devreese, arXiv:cond-mat/0004497) and was half of it in CuCl (whose measured phonon we took from memory), and holes, edges of d or f bands and compounds of Pb, Bi or Po weren't tested."}, "notes": ["Masses are in electron masses, at the polar phonons' energy from each band edge, and α is the Fröhlich coupling. The model leaves out short-range forces, which can trap a carrier whatever its α.", "Here k is in the reciprocal vectors of the cell that is given.", "The remaining notes are on the crystal's structure and ground state.", "The gap in r²SCAN is typically 20 to 30% too narrow, by our tests."], "structure": {"cell": {"a": 5.168, "b": 6.842, "c": 11.744, "alpha": 92.96, "beta": 102.14, "gamma": 111.48}, "sites": [["Ba", "2i", 0.094, 0.3803, 0.2497], ["Y", "2i", 0.1729, 0.2017, 0.624], ["Y", "2i", 0.3166, 0.1948, 0.9559], ["Si", "2i", 0.2722, 0.9321, 0.218], ["Si", "2i", 0.372, 0.7516, 0.5656], ["O", "2i", 0.0215, 0.2737, 0.7909], ["O", "2i", 0.1272, 0.8534, 0.5558], ["O", "2i", 0.1722, 0.0587, 0.1168], ["O", "2i", 0.2942, 0.554, 0.6399], ["O", "2i", 0.3171, 0.0689, 0.3476], ["O", "2i", 0.4253, 0.7027, 0.4395], ["O", "2i", 0.448, 0.1183, 0.7846], ["F", "2i", 0.2862, 0.8261, 0.9457], ["F", "2i", 0.346, 0.4817, 0.0705]], "relaxed_in": "r²SCAN", "starting_structure": "a measured one from the Crystallography Open Database"}, "values": {"electron_frohlich_coupling": 3.43, "electron_polaron_binding_meV": 210, "electron_polaron_mass_m_e": 2.4, "hole_frohlich_coupling": 12.0, "hole_polaron_binding_meV": null, "hole_polaron_mass_m_e": null, "mean_longitudinal_polar_phonon_meV": 58}, "ground_state": {"method": "r²SCAN", "program": "dft", "energy_above_hull_meV_per_atom": 0, "magnetic_order": "none"}, "notes_on_the_results": {"notes": ["ε∞ is 3.01 and ε₀ is 9.88, and 1/ε∞ − 1/ε₀, as a mean over directions, is 0.231. The longitudinal polar modes that screen most lie between 28 and 129 meV. One mean stands for them only roughly.", "Electrons, at Γ: the conductivity mass is 1.1, and α uses ⟨√m⟩² = 0.87. Summed over the polar modes, α is 3.43, and with a mean phonon of 58 meV the length √(ħ/2mω) is 8.7 Å. The polaron is bound by 210 meV, and its mass is 2.4. By direction and band, the masses run from about 0.55 to 1.9 or more, so one mass stands for them only roughly.", "Holes, at the zone-boundary point k = (0, 0, 0.5): the conductivity mass is 10, and α uses ⟨√m⟩² = 11. Summed over the polar modes, α is 12.02, and with a mean phonon of 58 meV the length √(ħ/2mω) is 2.5 Å. The polaron is bound by 1060 meV, and its mass is 4700. With the band's anisotropy, the coupling adds to the polaron's mass, to first order, as α = 15.35 would in a round band. By direction and band, the masses run from about 4.8 to 74 or more, so one mass stands for them only roughly. The polaron's binding and mass count as no value, since so strongly coupled a carrier may well trap itself and hop, which a large polaron's model doesn't describe.", "Each band within 0.12 eV of an edge is calculated out to 0.4 Å⁻¹ from it, and interpolated smoothly between the calculated directions. The conductivity mass is from the carriers' mean squared speed in those bands, by Boltzmann's weights. Their kT is set to two fifths of the phonons' energy, so that a parabolic band's current would be carried at that energy.", "For the coupling and the range of masses, a band is taken as a parabola in each direction, which understates α and the polaron's mass where it flattens further out. Where it doesn't reach the phonons' energy, the parabola is fitted where it comes nearest to that, and is rough. In the coupling, a split-off band counts by its Boltzmann factor at 300 K, or is left out if it's over 0.04 eV away and flat in some direction. A polaron's mass is the conductivity mass times the factor that Feynman's whole solution gives for the ellipsoid that best fits its band."]}, "run_times": {"this_property": ["r²SCAN DFPT Γ-point phonons, permittivity and Born charges with their ground state (28 atoms, 30 k-points, further k-points of its own for the field's response): 90 s on 16 vCPUs (AMD EPYC).", "r²SCAN single point with band energies, 2 runs (28 atoms, 30 k-points, bands at 189 k-points): 32 to 36 s each on 16 vCPUs (AMD EPYC).", "Together these used 42 vCPU-minutes."]}}